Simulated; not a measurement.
{"formula": "Na3Mg(CO3)2Cl", "space_group": "Fd-3", "property": "elastic stiffness", "method": {"name": "r²SCAN, from the stresses under strains of about 1% with the atoms relaxed, at 0 K", "program": "dft", "known_error": "In our tests of r²SCAN on semiconductors and insulators without moments, the bulk modulus was typically 6% from the measured one (167 crystals), and the shear modulus 4%, mostly too high (57)."}, "notes": ["The constants are the independent ones, in Voigt's notation.", "The first three moduli are a polycrystal's, as Hill's means of Reuss's and Voigt's bounds, and they give the sound speeds and the Debye temperature. The hydrostatic bulk modulus is a single crystal's, in the limit of zero pressure. The minimum conductivity is Cahill's estimate of what vibrations alone would carry in the same solid fully disordered, at high temperature, and isn't the crystal's.", "An elastically stable crystal can still have unstable vibrations.", "The remaining notes are on the crystal's structure and ground state.", "The gap in r²SCAN is typically 20 to 30% too narrow, by our tests."], "values": {"bulk_modulus_GPa": 54.1, "shear_modulus_GPa": 33.8, "young_modulus_GPa": 83.9, "poisson_ratio": 0.24, "elastically_stable": true, "elastic_constants_GPa": {"C11": 92.1, "C12": 35.2, "C44": 37.9}, "density_g_per_cm3": 2.41, "hydrostatic_bulk_modulus_GPa": 54.1, "bulk_modulus_bounds_GPa": [54.1, 54.1], "shear_modulus_bounds_GPa": [33.4, 34.1], "universal_anisotropy_index": 0.11, "bulk_over_shear_modulus": 1.6, "young_moduli_along_x_y_z_GPa": [72.6, 72.6, 72.6], "linear_compressibilities_along_x_y_z_per_TPa": [6.15, 6.15, 6.15], "longitudinal_sound_speed_km_per_s": 6.42, "transverse_sound_speed_km_per_s": 3.74, "mean_sound_speed_km_per_s": 4.15, "debye_temperature_K": 523, "minimum_lattice_thermal_conductivity_W_per_m_K": 1.4}, "measured": ["Measured: density 2.4 g/cm³ (northupite).", "Measured: density 2.38 g/cm³ (northupite, measured specific gravity)."], "structure": {"origin_choice": 2, "cell": {"a": 14}, "sites": [["Na", "48f", 0.3981, 0.125, 0.125], ["Mg", "16c", 0, 0, 0], ["C", "32e", 0.2169, 0.2169, 0.2169], ["O", "96g", 0.014, 0.1046, 0.2711], ["Cl", "16d", 0.5, 0.5, 0.5]], "relaxed_in": "r²SCAN", "starting_structure": "a measured one from the Crystallography Open Database"}, "ground_state": {"method": "r²SCAN", "program": "dft", "energy_above_hull_meV_per_atom": 0, "magnetic_order": "none"}, "run_times": {"this_property": ["r²SCAN relaxation in a fixed cell for the elastic constants, 3 runs (52 atoms, 3×3×3 k-mesh): from 12 s (2 steps) to 36 s (5 steps) on 16 vCPUs, summing to 81 s."]}}